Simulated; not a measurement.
{"material": "Mo₂B on ZnO(0001)", "family": "contacts to zinc oxide and gallium oxide", "design": {"semiconductor": "ZnO", "face": "(0001)", "contact": "Mo2B"}, "name": "Mo₂B on ZnO(0001)", "semiconductor": "ZnO", "semiconductor_face": "(0001)", "contact": "Mo2B", "contact_structure": "relaxed from COD 1511240", "contact_space_group": "I4/mcm", "spin": "none, so any magnetic order is left out", "terminating_element": null, "segregated_element": null, "method": "Periodic cells of alternating semiconductor and contact, each with two interfaces and its own orientation of the contact, which takes the strain. The learned potential PET-MAD chose each cell's endings and arrangement. Our DFT code then relaxed all but the semiconductor's middle in r²SCAN (PAW, 480 eV). A barrier joins r²SCAN's Fermi level to the bulk's HSE06 band edges through the electrostatic potential in that middle, with spin–orbit coupling in the valence edge. It is the named face's, and the interface energy is the mean of that face's and the opposite one's. The interface energy is against the bulk semiconductor and the strained contact, whose strain energy is the learned potential's, at the chemical potentials given, which are in the middle of any range that is left free, and against the pure element for any added atoms. That with no reservoir has each cell at the potentials that favour it least, of those that the two crystals allow. A relaxation has settled once its forces are under 0.12 eV/Å and the next step promises under 0.03 eV, or once they are under 0.35 eV/Å and two steps have gained under 0.03 eV.", "check_against_measurements": {"summary": "This method failed its comparison with measurements on such contacts. Against published electron barriers of 28 contacts on ZnO and β-Ga₂O₃, it was 0.57 eV off (root mean square), and 0.28 eV too low on average. The difference between two contacts was 0.75 eV off, which is worse than the 0.25 eV of predicting none, as it makes barriers vary with the metal far more than measured ones do. Compounds and interface energies are unchecked. That comparison came before the search was made to favour stoichiometric faces, and a rerun of most of its cases was still worse than predicting none. The calculated gaps of ZnO and β-Ga₂O₃ are only 2.50 and 4.19 eV, against a measured 3.35 (as quoted in Allen's thesis, University of Canterbury, 2008) and 4.88 (as quoted by Mock et al., Physical Review B 96, 245205, 2017), so hole barriers are probably too low. So these values are this method's, and aren't known to be a real contact's.", "properties": {}}, "notes": ["on this polar face the barrier is rough, as the potential's slope in the semiconductor's middle is followed in a straight line to the face", "every interface is clean and at 0 K; the search lets the outer 3 to 4 Å of each crystal mix, which for a reactive metal can take up most or all of the contact, as that may be only 11 Å thick", "the search is short and can miss the lowest arrangement, and the barriers have no image lowering or band bending", "the k-mesh is shifted to leave out the zone's centre, so states at a band's very edge aren't sampled; a negative barrier means that the Fermi level lies in the band, and its size is rough", "VASP supplied the band edges' small steps from the k-mesh to the true extrema, and the spin–orbit shift", "in choosing the cells, any more or less O than a stoichiometric face has was priced at whichever end of the semiconductor's range of chemical potentials favours it least", "the search could add or remove outer atoms, so the element that meets the contact needn't be the one that usually ends this face"], "caution": "Some of these results are doubtful; see the notes after them.", "electron_barrier_eV": -0.52, "hole_barrier_eV": 3.02, "hse06_band_gap_eV": 2.5, "interface_energy_J_per_m2": 1.33, "interface_energy_with_no_reservoir_J_per_m2": 2.48, "values_are": "means over the cells", "cells_without_a_result": 0, "barrier_standard_error_eV": 0.26, "barrier_standard_error_is": "from these cells' scatter", "chemical_potentials_against_the_elements_eV": {"Zn": -1.64, "O": -1.64, "Mo": -0.25, "B": -0.49}, "cells": [{"contact_face": "(100)", "contact_strains_percent": [2.3, 1.3], "area_angstrom2": 54.5, "formula": "B16Mo39O52Zn48", "electron_barrier_eV": -0.25, "hole_barrier_eV": 2.75, "interface_energy_J_per_m2": 1.32, "rough_electron_barrier_at_the_opposite_face_eV": 0.0, "k_mesh": [6, 4, 1], "largest_force_eV_per_angstrom": 0.046, "relaxation_settled": true, "thickest_mixed_layer_angstrom": 0.0, "contact_atoms": 55, "contact_atoms_over_3.6_angstrom_from_the_semiconductors": 29, "structure_from_the_learned_potential": {"lattice_angstrom": [[0.0, 5.61, 0.0], [-9.716, 0.0, 0.0], [3.412, 1.872, 35.014]], "species": ["Mo", "Mo", "Mo", "Mo", "B", "B", "B", "B", "Mo", "Mo", "Mo", "Mo", "Mo", "Mo", "Mo", "Mo", "O", "O", "O", "O", "O", "O", "O", "Zn", "Zn", "Zn", "Zn", "Zn", "Zn", "O", "O", "O", "O", "O", "O", "Zn", "Zn", "Zn", "Zn", "Zn", "Zn", "O", "O", "O", "O", "O", "O", "Zn", "Zn", "Zn", "Zn", "Zn", "Zn", "O", "O", "O", "O", "O", "O", "Zn", "Zn", "Zn", "Zn", "Zn", "Zn", "O", "O", "O", "O", "O", "O", "Zn", "Zn", "Zn", "Zn", "Zn", "Zn", "O", "O", "O", "O", "O", "O", "Zn", "Zn", "Zn", "Zn", "Zn", "Zn", "O", "O", "O", "O", "O", "O", "Zn", "Zn", "Zn", "Zn", "Zn", "Zn", "Zn", "O", "O", "O", "Zn", "O", "Zn", "Zn", "O", "O", "Zn", "Zn", "O", "O", "O", "Mo", "Mo", "Mo", "Mo", "Mo", "Mo", "Mo", "B", "B", "B", "B", "Mo", "Mo", "Mo", "Mo", "Mo", "Mo", "Mo", "Mo", "B", "B", "B", "B", "Mo", "Mo", "Mo", "Mo", "Mo", "Mo", "Mo", "Mo", "B", "B", "B", "B", "Mo", "Mo", "Mo", "Mo"], "cartesian_positions_angstrom": [[-1.845, 2.387, -15.481], [-6.672, 2.414, -15.426], [-9.079, 0.492, -15.328], [-4.242, 0.514, -15.315], [-2.813, 4.291, -14.534], [-7.616, 4.324, -14.538], [-0.878, 4.303, -14.488], [-5.655, 4.323, -14.463], [-9.052, 2.653, -13.65], [-1.876, 0.559, -13.575], [-4.244, 2.619, -13.538], [-6.617, 0.525, -13.482], [-9.092, 5.171, -12.801], [-1.874, 3.206, -12.699], [-4.048, 5.151, -12.709], [-6.776, 3.471, -12.57], [-0.535, 1.583, -12.419], [-5.621, 1.792, -12.225], [-7.326, 5.267, -11.705], [-7.893, 2.739, -10.766], [-3.521, 0.036, -10.758], [-0.033, 5.437, -10.725], [-1.793, 2.913, -10.663], [-9.675, 1.82, -10.314], [-3.509, 1.985, -10.165], [-1.755, 4.806, -10.118], [-6.136, 2.271, -10.011], [-4.726, 4.276, -10.008], [-8.222, 4.513, -9.974], [-9.705, 1.88, -8.304], [-1.645, 4.717, -8.17], [-6.461, 1.838, -8.137], [-3.236, 1.872, -8.178], [-4.854, 4.672, -8.104], [-8.09, 4.662, -8.091], [-1.6, 2.814, -7.593], [-0.025, 0.046, -7.53], [-8.116, 2.746, -7.507], [-3.241, 0.035, -7.476], [-6.468, 5.599, -7.478], [-4.83, 2.78, -7.439], [-6.482, -0.002, -5.526], [-8.104, 2.797, -5.553], [-3.235, 0.007, -5.525], [-4.855, 2.804, -5.504], [-0.003, 0.009, -5.568], [-1.608, 2.809, -5.604], [-8.111, 4.67, -4.904], [-0.014, 1.87, -4.898], [-4.857, 4.684, -4.888], [-6.487, 1.868, -4.888], [-1.613, 4.664, -4.908], [-3.21, 1.881, -4.894], [-8.097, 4.675, -2.929], [0.0, 1.87, -2.929], [-4.858, 4.675, -2.929], [-6.478, 1.87, -2.929], [-1.619, 4.675, -2.929], [-3.239, 1.87, -2.929], [-6.478, 0.0, -2.296], [-8.097, 2.805, -2.296], [-3.239, 0.0, -2.296], [-4.858, 2.805, -2.296], [0.0, 0.0, -2.296], [-1.619, 2.805, -2.296], [-6.478, 0.0, -0.316], [-8.097, 2.805, -0.316], [-3.239, 0.0, -0.316], [-4.858, 2.805, -0.316], [0.0, 0.0, -0.316], [-1.619, 2.805, -0.316], [-8.097, 4.675, 0.316], [0.0, 1.87, 0.316], [-4.858, 4.675, 0.316], [-6.478, 1.87, 0.316], [-1.619, 4.675, 0.316], [-3.239, 1.87, 0.316], [-8.097, 4.675, 2.296], [0.0, 1.87, 2.296], [-4.858, 4.675, 2.296], [-6.478, 1.87, 2.296], [-1.619, 4.675, 2.296], [-3.239, 1.87, 2.296], [-6.478, 0.0, 2.929], [-8.097, 2.805, 2.929], [-3.239, 0.0, 2.929], [-4.858, 2.805, 2.929], [0.0, 0.0, 2.929], [-1.619, 2.805, 2.929], [-6.459, -0.016, 4.922], [-8.128, 2.812, 4.91], [-3.22, -0.016, 4.916], [-4.825, 2.812, 4.961], [-0.04, -0.003, 4.942], [-1.636, 2.834, 4.914], [-8.112, 4.692, 5.453], [-0.046, 1.879, 5.484], [-4.821, 4.704, 5.557], [-6.49, 1.876, 5.398], [-1.65, 4.658, 5.634], [-3.185, 1.826, 5.544], [-8.148, 2.838, 7.931], [-6.548, 1.913, 7.397], [-0.038, 1.908, 7.486], [-8.093, 4.703, 7.471], [-4.809, 2.757, 7.753], [-3.164, 1.752, 7.532], [-9.718, 0.039, 8.006], [-6.488, 0.078, 8.007], [-4.829, 4.722, 7.598], [-1.625, 4.628, 7.646], [-1.636, 2.707, 8.419], [-3.194, -0.047, 8.589], [-5.006, 2.488, 9.712], [-6.703, 0.198, 10.044], [-9.516, 0.263, 10.027], [-5.566, 4.232, 10.576], [-0.976, 4.299, 10.599], [-3.214, 2.487, 10.752], [-0.78, 1.589, 11.286], [-5.794, 1.545, 11.394], [-8.107, 5.115, 11.424], [-3.278, 5.116, 11.463], [-6.649, 3.41, 12.337], [-9.6, 3.407, 12.32], [-1.86, 3.392, 12.429], [-4.677, 3.379, 12.442], [-8.118, 1.548, 13.087], [-3.263, 1.598, 13.173], [-0.857, 5.346, 13.268], [-5.669, 5.315, 13.308], [-5.711, 2.37, 14.208], [-0.812, 2.373, 14.191], [-3.258, 4.307, 14.134], [-8.125, 4.278, 14.008], [-7.155, 0.58, 15.014], [-2.264, 0.594, 15.07], [-4.261, 0.591, 15.077], [-9.092, 0.582, 15.008], [-5.699, 4.412, 15.943], [-0.829, 4.411, 15.929], [-8.123, 2.488, 16.006], [-3.26, 2.486, 16.055], [-8.125, 5.177, 16.893], [-3.261, 5.181, 16.94], [-5.7, 1.492, 16.82], [-0.825, 1.489, 16.819], [-9.57, 3.388, 17.797], [-4.694, 3.393, 17.813], [-6.687, 3.387, 17.805], [-1.818, 3.394, 17.81], [-8.12, 1.593, 18.644], [-3.243, 1.611, 18.672], [-0.84, 5.292, 18.795], [-5.701, 5.286, 18.799]]}, "structure_relaxed_in_r2scan": {"lattice_angstrom": [[0.0, 5.61, 0.0], [-9.716, 0.0, 0.0], [3.431, 1.767, 35.047]], "species": ["Mo", "Mo", "Mo", "Mo", "B", "B", "B", "B", "Mo", "Mo", "Mo", "Mo", "Mo", "Mo", "Mo", "Mo", "O", "O", "O", "O", "O", "O", "O", "Zn", "Zn", "Zn", "Zn", "Zn", "Zn", "O", "O", "O", "O", "O", "O", "Zn", "Zn", "Zn", "Zn", "Zn", "Zn", "O", "O", "O", "O", "O", "O", "Zn", "Zn", "Zn", "Zn", "Zn", "Zn", "O", "O", "O", "O", "O", "O", "Zn", "Zn", "Zn", "Zn", "Zn", "Zn", "O", "O", "O", "O", "O", "O", "Zn", "Zn", "Zn", "Zn", "Zn", "Zn", "O", "O", "O", "O", "O", "O", "Zn", "Zn", "Zn", "Zn", "Zn", "Zn", "O", "O", "O", "O", "O", "O", "Zn", "Zn", "Zn", "Zn", "Zn", "Zn", "Zn", "O", "O", "O", "Zn", "O", "Zn", "Zn", "O", "O", "Zn", "Zn", "O", "O", "O", "Mo", "Mo", "Mo", "Mo", "Mo", "Mo", "Mo", "B", "B", "B", "B", "Mo", "Mo", "Mo", "Mo", "Mo", "Mo", "Mo", "Mo", "B", "B", "B", "B", "Mo", "Mo", "Mo", "Mo", "Mo", "Mo", "Mo", "Mo", "B", "B", "B", "B", "Mo", "Mo", "Mo", "Mo"], "cartesian_positions_angstrom": [[-1.843, 2.47, -15.465], [-6.703, 2.461, -15.428], [-9.096, 0.521, -15.341], [-4.273, 0.551, -15.336], [-2.891, 4.321, -14.522], [-7.678, 4.356, -14.544], [-0.85, 4.338, -14.472], [-5.628, 4.356, -14.448], [-9.04, 2.621, -13.607], [-1.928, 0.586, -13.556], [-4.238, 2.589, -13.517], [-6.637, 0.555, -13.48], [-9.095, 5.205, -12.82], [-1.937, 3.256, -12.7], [-4.014, 5.209, -12.638], [-6.838, 3.442, -12.62], [-0.561, 1.611, -12.395], [-5.616, 1.803, -12.17], [-7.307, 5.253, -11.694], [-7.903, 2.717, -10.712], [-3.546, 0.034, -10.66], [-0.043, 5.452, -10.69], [-1.774, 2.922, -10.621], [-9.7, 1.824, -10.311], [-3.466, 1.983, -10.172], [-1.761, 4.812, -10.098], [-6.143, 2.213, -10.049], [-4.72, 4.22, -9.974], [-8.22, 4.521, -9.997], [-9.707, 1.876, -8.275], [-1.642, 4.716, -8.128], [-6.452, 1.826, -8.127], [-3.236, 1.87, -8.149], [-4.851, 4.656, -8.063], [-8.09, 4.656, -8.091], [-1.598, 2.812, -7.597], [-0.014, 0.04, -7.539], [-8.103, 2.743, -7.534], [-3.246, 0.032, -7.475], [-6.47, 5.589, -7.483], [-4.837, 2.766, -7.437], [-6.482, -0.01, -5.512], [-8.101, 2.79, -5.554], [-3.234, 0.002, -5.504], [-4.854, 2.794, -5.487], [0.002, 0.004, -5.556], [-1.605, 2.804, -5.586], [-8.109, 4.661, -4.915], [-0.007, 1.867, -4.91], [-4.855, 4.677, -4.898], [-6.488, 1.862, -4.899], [-1.608, 4.662, -4.918], [-3.207, 1.877, -4.902], [-8.097, 4.675, -2.929], [0.0, 1.87, -2.929], [-4.858, 4.675, -2.929], [-6.478, 1.87, -2.929], [-1.619, 4.675, -2.929], [-3.239, 1.87, -2.929], [-6.478, 0.0, -2.296], [-8.097, 2.805, -2.296], [-3.239, 0.0, -2.296], [-4.858, 2.805, -2.296], [0.0, 0.0, -2.296], [-1.619, 2.805, -2.296], [-6.478, 0.0, -0.316], [-8.097, 2.805, -0.316], [-3.239, 0.0, -0.316], [-4.858, 2.805, -0.316], [0.0, 0.0, -0.316], [-1.619, 2.805, -0.316], [-8.097, 4.675, 0.316], [0.0, 1.87, 0.316], [-4.858, 4.675, 0.316], [-6.478, 1.87, 0.316], [-1.619, 4.675, 0.316], [-3.239, 1.87, 0.316], [-8.097, 4.675, 2.296], [0.0, 1.87, 2.296], [-4.858, 4.675, 2.296], [-6.478, 1.87, 2.296], [-1.619, 4.675, 2.296], [-3.239, 1.87, 2.296], [-6.478, 0.0, 2.929], [-8.097, 2.805, 2.929], [-3.239, 0.0, 2.929], [-4.858, 2.805, 2.929], [0.0, 0.0, 2.929], [-1.619, 2.805, 2.929], [-6.458, -0.012, 4.906], [-8.124, 2.821, 4.906], [-3.223, -0.014, 4.895], [-4.82, 2.816, 4.94], [-0.033, 0.005, 4.92], [-1.639, 2.832, 4.892], [-8.112, 4.709, 5.481], [-0.056, 1.885, 5.51], [-4.815, 4.708, 5.583], [-6.478, 1.881, 5.416], [-1.651, 4.659, 5.641], [-3.178, 1.823, 5.58], [-8.144, 2.856, 7.877], [-6.536, 1.915, 7.404], [-0.042, 1.93, 7.492], [-8.089, 4.732, 7.491], [-4.785, 2.759, 7.798], [-3.162, 1.743, 7.541], [-9.735, 0.064, 8.044], [-6.474, 0.088, 8.055], [-4.843, 4.718, 7.594], [-1.617, 4.645, 7.608], [-1.64, 2.747, 8.481], [-3.17, -0.058, 8.606], [-5.004, 2.527, 9.738], [-6.699, 0.226, 10.088], [-9.489, 0.327, 10.032], [-5.567, 4.273, 10.637], [-0.946, 4.394, 10.687], [-3.216, 2.566, 10.796], [-0.883, 1.59, 11.357], [-5.725, 1.585, 11.444], [-8.127, 5.212, 11.453], [-3.247, 5.181, 11.509], [-6.735, 3.4, 12.38], [-9.567, 3.387, 12.362], [-1.84, 3.398, 12.492], [-4.641, 3.388, 12.504], [-8.124, 1.48, 13.198], [-3.26, 1.574, 13.247], [-0.853, 5.314, 13.345], [-5.664, 5.269, 13.363], [-5.72, 2.345, 14.228], [-0.818, 2.351, 14.227], [-3.249, 4.283, 14.184], [-8.13, 4.248, 14.079], [-7.123, 0.534, 15.077], [-2.23, 0.56, 15.122], [-4.287, 0.561, 15.121], [-9.123, 0.544, 15.08], [-5.696, 4.357, 15.991], [-0.814, 4.364, 15.996], [-8.115, 2.432, 16.072], [-3.261, 2.429, 16.1], [-8.12, 5.148, 16.941], [-3.259, 5.123, 16.964], [-5.693, 1.442, 16.861], [-0.815, 1.444, 16.873], [-9.533, 3.328, 17.836], [-4.674, 3.33, 17.831], [-6.717, 3.328, 17.843], [-1.847, 3.329, 17.843], [-8.115, 1.547, 18.719], [-3.238, 1.546, 18.728], [-0.857, 5.208, 18.824], [-5.695, 5.199, 18.824]]}}, {"contact_face": "(101)", "contact_strains_percent": [3.6, 1.3], "area_angstrom2": 63.6, "formula": "B22Mo42O62Zn57", "electron_barrier_eV": -0.78, "hole_barrier_eV": 3.28, "interface_energy_J_per_m2": 1.34, "rough_electron_barrier_at_the_opposite_face_eV": 0.01, "depth_of_the_deepest_atom_whose_bonding_differs_from_the_bulks_angstrom": 5.5, "k_mesh": [6, 2, 1], "largest_force_eV_per_angstrom": 0.092, "relaxation_settled": true, "thickest_mixed_layer_angstrom": 0.0, "contact_atoms": 64, "contact_atoms_over_3.6_angstrom_from_the_semiconductors": 37, "structure_from_the_learned_potential": {"lattice_angstrom": [[0.0, 5.61, 0.0], [-11.336, -2.805, 0.0], [-2.706, -1.422, 34.856]], "species": ["Mo", "Mo", "Mo", "B", "B", "B", "Mo", "Mo", "Mo", "B", "Mo", "B", "Mo", "B", "Mo", "Mo", "Mo", "Mo", "B", "O", "O", "O", "O", "O", "O", "O", "Zn", "Zn", "Zn", "Zn", "Zn", "Zn", "Zn", "O", "O", "O", "O", "O", "O", "O", "Zn", "Zn", "Zn", "Zn", "Zn", "Zn", "Zn", "O", "O", "O", "O", "O", "O", "O", "Zn", "Zn", "Zn", "Zn", "Zn", "Zn", "Zn", "O", "O", "O", "O", "O", "O", "O", "Zn", "Zn", "Zn", "Zn", "Zn", "Zn", "Zn", "O", "O", "O", "O", "O", "O", "O", "Zn", "Zn", "Zn", "Zn", "Zn", "Zn", "Zn", "O", "O", "O", "O", "O", "O", "O", "Zn", "Zn", "Zn", "Zn", "Zn", "Zn", "Zn", "O", "O", "O", "O", "O", "O", "O", "Zn", "Zn", "Zn", "Zn", "Zn", "Zn", "Zn", "Zn", "O", "O", "O", "O", "O", "Zn", "Zn", "Zn", "Zn", "Zn", "O", "Zn", "O", "O", "Zn", "O", "O", "O", "O", "O", "Mo", "Mo", "Mo", "B", "Mo", "B", "B", "Mo", "Mo", "Mo", "Mo", "Mo", "B", "B", "B", "Mo", "Mo", "Mo", "Mo", "Mo", "Mo", "B", "B", "B", "Mo", "Mo", "Mo", "Mo", "Mo", "Mo", "B", "B", "B", "Mo", "Mo", "Mo", "Mo", "Mo", "Mo", "B", "B", "B", "Mo", "Mo", "Mo"], "cartesian_positions_angstrom": [[-6.976, 3.545, -14.965], [-10.783, 0.743, -14.921], [-3.262, 0.748, -14.896], [-9.164, -1.109, -14.62], [-5.413, 1.743, -14.477], [-1.584, 4.506, -14.46], [-0.185, 0.865, -14.336], [-7.722, 0.813, -14.348], [-3.954, 3.664, -14.264], [-7.951, -1.082, -13.19], [-9.233, 2.699, -13.143], [-4.221, 1.727, -13.092], [-5.655, -0.116, -13.043], [-0.329, 4.492, -13.068], [-1.757, 2.599, -13.013], [-9.931, -0.209, -12.672], [-2.411, 0.005, -12.628], [-6.304, 2.741, -12.573], [-11.303, -2.632, -12.012], [-7.967, 2.696, -10.996], [-6.33, -0.034, -10.936], [-1.726, 2.797, -10.84], [-5.097, 2.815, -10.7], [-3.167, -0.05, -10.699], [-9.763, 0.012, -10.635], [-0.03, 0.108, -10.581], [-8.006, -0.988, -10.341], [-3.41, 1.898, -10.264], [-9.604, 1.912, -10.156], [-4.815, -0.974, -10.097], [-1.627, 4.563, -9.996], [-0.131, 2.021, -10.003], [-6.515, 1.662, -9.974], [-8.071, -0.945, -8.32], [-3.26, 1.88, -8.249], [-9.695, 1.899, -8.211], [-4.847, -0.936, -8.147], [-1.605, 4.666, -8.083], [-0.015, 1.896, -8.089], [-6.505, 1.831, -8.08], [-9.665, 0.007, -7.565], [-3.244, 0.038, -7.512], [-4.854, 2.793, -7.508], [-8.105, 2.85, -7.506], [-11.306, 2.808, -7.486], [-6.497, -0.065, -7.481], [-1.679, 2.78, -7.455], [-9.701, 0.005, -5.596], [-6.484, -0.012, -5.538], [-8.101, 2.815, -5.558], [-3.241, 0.008, -5.554], [-4.862, 2.802, -5.553], [0.011, 0.003, -5.535], [-1.628, 2.804, -5.515], [0.016, 1.88, -4.902], [-8.109, -0.934, -4.885], [-9.711, 1.86, -4.896], [-4.853, -0.94, -4.895], [-6.483, 1.867, -4.902], [-1.62, 4.686, -4.895], [-3.251, 1.867, -4.882], [0.0, 1.87, -2.929], [-8.097, -0.935, -2.929], [-9.716, 1.87, -2.929], [-4.858, -0.935, -2.929], [-6.478, 1.87, -2.929], [-1.619, 4.675, -2.929], [-3.239, 1.87, -2.929], [-9.716, 0.0, -2.296], [-6.478, 0.0, -2.296], [-8.097, 2.805, -2.296], [-3.239, 0.0, -2.296], [-4.858, 2.805, -2.296], [0.0, 0.0, -2.296], [-1.619, 2.805, -2.296], [-9.716, 0.0, -0.316], [-6.478, 0.0, -0.316], [-8.097, 2.805, -0.316], [-3.239, 0.0, -0.316], [-4.858, 2.805, -0.316], [0.0, 0.0, -0.316], [-1.619, 2.805, -0.316], [0.0, 1.87, 0.316], [-8.097, -0.935, 0.316], [-9.716, 1.87, 0.316], [-4.858, -0.935, 0.316], [-6.478, 1.87, 0.316], [-1.619, 4.675, 0.316], [-3.239, 1.87, 0.316], [0.0, 1.87, 2.296], [-8.097, -0.935, 2.296], [-9.716, 1.87, 2.296], [-4.858, -0.935, 2.296], [-6.478, 1.87, 2.296], [-1.619, 4.675, 2.296], [-3.239, 1.87, 2.296], [-9.716, 0.0, 2.929], [-6.478, 0.0, 2.929], [-8.097, 2.805, 2.929], [-3.239, 0.0, 2.929], [-4.858, 2.805, 2.929], [0.0, 0.0, 2.929], [-1.619, 2.805, 2.929], [-9.69, 0.03, 4.952], [-6.5, -0.033, 4.96], [-8.109, 2.811, 4.957], [-3.261, 0.002, 4.918], [-4.878, 2.796, 4.917], [0.03, 0.01, 4.922], [-1.614, 2.806, 4.911], [0.011, 1.882, 5.519], [-8.132, -0.95, 5.619], [-9.73, 1.884, 5.618], [-4.851, -0.956, 5.541], [-6.495, 1.849, 5.236], [-1.609, 4.688, 5.469], [-3.23, 1.88, 5.507], [-1.68, 2.88, 8.151], [-3.308, 1.934, 7.464], [-4.883, -1.004, 7.506], [-1.63, 4.722, 7.444], [-9.698, 1.938, 7.642], [-8.11, -0.985, 7.621], [-3.274, 0.049, 7.992], [-9.723, 0.035, 8.139], [-11.4, -2.772, 8.142], [-6.456, -0.101, 8.214], [-8.129, 2.821, 8.456], [0.023, 1.89, 7.505], [-4.833, 2.816, 8.345], [-6.471, 1.812, 8.724], [-3.279, 0.066, 9.914], [-1.056, 2.308, 10.326], [-6.317, -0.488, 10.132], [-9.592, 0.304, 10.164], [-4.178, 2.805, 10.29], [-0.243, 5.504, 10.28], [-8.091, 2.834, 10.628], [-6.743, 1.229, 11.031], [-2.685, 4.236, 11.108], [-9.973, -1.642, 11.214], [-8.747, 0.305, 11.334], [-3.258, 1.238, 11.55], [-4.665, 3.201, 11.563], [-0.912, 0.295, 11.548], [-10.863, 1.21, 11.678], [-7.08, -1.351, 11.762], [-8.603, 2.184, 12.791], [-1.073, 2.196, 12.9], [-4.719, -0.555, 12.87], [-3.349, 3.1, 13.057], [-10.993, -2.514, 13.04], [-6.934, 0.346, 13.272], [-5.545, 2.185, 13.304], [-1.799, 4.931, 13.44], [-9.319, -0.656, 13.45], [-10.758, 1.279, 14.58], [-3.247, 1.286, 14.626], [-6.968, -1.55, 14.636], [-9.212, 3.111, 14.892], [-1.671, 3.115, 14.939], [-5.59, 0.355, 14.802], [-11.455, -1.553, 15.194], [-3.953, 4.11, 15.19], [-7.725, 1.3, 15.236], [-1.596, 4.958, 16.382], [-5.378, 2.138, 16.375], [-9.137, -0.648, 16.382], [-11.336, 0.319, 16.714], [-3.737, 0.32, 16.804], [-7.525, 3.137, 16.796], [-2.304, 2.202, 16.97], [-6.057, -0.588, 16.963], [-9.847, 2.193, 16.961], [-11.383, -1.567, 18.142], [-3.842, 4.03, 18.188], [-7.597, 1.246, 18.212], [-9.947, 0.307, 18.339], [-2.411, 0.309, 18.347], [-6.18, 3.125, 18.357], [-0.747, 4.097, 18.741], [-4.553, 1.322, 18.79], [-8.317, -1.489, 18.77]]}, "structure_relaxed_in_r2scan": {"lattice_angstrom": [[0.0, 5.61, 0.0], [-11.336, -2.805, 0.0], [-2.673, -1.465, 34.864]], "species": ["Mo", "Mo", "Mo", "B", "B", "B", "Mo", "Mo", "Mo", "B", "Mo", "B", "Mo", "B", "Mo", "Mo", "Mo", "Mo", "B", "O", "O", "O", "O", "O", "O", "O", "Zn", "Zn", "Zn", "Zn", "Zn", "Zn", "Zn", "O", "O", "O", "O", "O", "O", "O", "Zn", "Zn", "Zn", "Zn", "Zn", "Zn", "Zn", "O", "O", "O", "O", "O", "O", "O", "Zn", "Zn", "Zn", "Zn", "Zn", "Zn", "Zn", "O", "O", "O", "O", "O", "O", "O", "Zn", "Zn", "Zn", "Zn", "Zn", "Zn", "Zn", "O", "O", "O", "O", "O", "O", "O", "Zn", "Zn", "Zn", "Zn", "Zn", "Zn", "Zn", "O", "O", "O", "O", "O", "O", "O", "Zn", "Zn", "Zn", "Zn", "Zn", "Zn", "Zn", "O", "O", "O", "O", "O", "O", "O", "Zn", "Zn", "Zn", "Zn", "Zn", "Zn", "Zn", "Zn", "O", "O", "O", "O", "O", "Zn", "Zn", "Zn", "Zn", "Zn", "O", "Zn", "O", "O", "Zn", "O", "O", "O", "O", "O", "Mo", "Mo", "Mo", "B", "Mo", "B", "B", "Mo", "Mo", "Mo", "Mo", "Mo", "B", "B", "B", "Mo", "Mo", "Mo", "Mo", "Mo", "Mo", "B", "B", "B", "Mo", "Mo", "Mo", "Mo", "Mo", "Mo", "B", "B", "B", "Mo", "Mo", "Mo", "Mo", "Mo", "Mo", "B", "B", "B", "Mo", "Mo", "Mo"], "cartesian_positions_angstrom": [[-7.037, 3.58, -14.966], [-10.874, 0.807, -14.95], [-3.331, 0.81, -14.947], [-9.232, -1.063, -14.596], [-5.448, 1.795, -14.492], [-1.652, 4.572, -14.514], [-0.297, 0.929, -14.261], [-7.751, 0.843, -14.364], [-4.023, 3.716, -14.244], [-8.005, -1.06, -13.185], [-9.306, 2.695, -13.164], [-4.238, 1.768, -13.096], [-5.662, -0.018, -13.053], [-0.361, 4.534, -13.08], [-1.784, 2.769, -13.03], [-9.925, -0.076, -12.669], [-2.575, -0.003, -12.707], [-6.317, 2.762, -12.561], [-11.192, -2.668, -11.992], [-7.916, 2.681, -10.958], [-6.307, -0.055, -10.919], [-1.723, 2.776, -10.84], [-5.101, 2.789, -10.697], [-3.138, -0.053, -10.684], [-9.795, 0.014, -10.623], [-0.032, 0.108, -10.585], [-8.01, -0.99, -10.379], [-3.405, 1.878, -10.269], [-9.582, 1.925, -10.17], [-4.787, -0.997, -10.112], [-1.609, 4.556, -10.009], [-0.143, 2.002, -9.986], [-6.499, 1.636, -9.947], [-8.067, -0.954, -8.337], [-3.252, 1.87, -8.246], [-9.685, 1.892, -8.214], [-4.836, -0.951, -8.148], [-1.594, 4.651, -8.084], [-0.011, 1.884, -8.072], [-6.494, 1.814, -8.05], [-9.653, 0.001, -7.579], [-3.232, 0.024, -7.524], [-4.844, 2.783, -7.51], [-8.096, 2.846, -7.516], [-11.296, 2.793, -7.488], [-6.489, -0.088, -7.488], [-1.673, 2.772, -7.455], [-9.695, -0.001, -5.595], [-6.479, -0.022, -5.533], [-8.096, 2.81, -5.554], [-3.235, 0.0, -5.554], [-4.855, 2.795, -5.544], [0.016, -0.005, -5.528], [-1.624, 2.796, -5.506], [0.023, 1.876, -4.911], [-8.104, -0.939, -4.891], [-9.703, 1.855, -4.903], [-4.846, -0.945, -4.902], [-6.479, 1.86, -4.912], [-1.615, 4.68, -4.902], [-3.246, 1.858, -4.887], [0.0, 1.87, -2.929], [-8.097, -0.935, -2.929], [-9.716, 1.87, -2.929], [-4.858, -0.935, -2.929], [-6.478, 1.87, -2.929], [-1.619, 4.675, -2.929], [-3.239, 1.87, -2.929], [-9.716, 0.0, -2.296], [-6.478, 0.0, -2.296], [-8.097, 2.805, -2.296], [-3.239, 0.0, -2.296], [-4.858, 2.805, -2.296], [0.0, 0.0, -2.296], [-1.619, 2.805, -2.296], [-9.716, 0.0, -0.316], [-6.478, 0.0, -0.316], [-8.097, 2.805, -0.316], [-3.239, 0.0, -0.316], [-4.858, 2.805, -0.316], [0.0, 0.0, -0.316], [-1.619, 2.805, -0.316], [0.0, 1.87, 0.316], [-8.097, -0.935, 0.316], [-9.716, 1.87, 0.316], [-4.858, -0.935, 0.316], [-6.478, 1.87, 0.316], [-1.619, 4.675, 0.316], [-3.239, 1.87, 0.316], [0.0, 1.87, 2.296], [-8.097, -0.935, 2.296], [-9.716, 1.87, 2.296], [-4.858, -0.935, 2.296], [-6.478, 1.87, 2.296], [-1.619, 4.675, 2.296], [-3.239, 1.87, 2.296], [-9.716, 0.0, 2.929], [-6.478, 0.0, 2.929], [-8.097, 2.805, 2.929], [-3.239, 0.0, 2.929], [-4.858, 2.805, 2.929], [0.0, 0.0, 2.929], [-1.619, 2.805, 2.929], [-9.694, 0.034, 4.943], [-6.494, -0.025, 4.956], [-8.104, 2.813, 4.954], [-3.254, 0.002, 4.907], [-4.874, 2.794, 4.912], [0.032, 0.013, 4.916], [-1.61, 2.805, 4.908], [0.015, 1.883, 5.538], [-8.129, -0.942, 5.621], [-9.724, 1.887, 5.625], [-4.844, -0.955, 5.545], [-6.49, 1.854, 5.26], [-1.604, 4.69, 5.475], [-3.228, 1.878, 5.519], [-1.668, 2.888, 8.143], [-3.302, 1.934, 7.474], [-4.87, -1.006, 7.505], [-1.623, 4.73, 7.445], [-9.692, 1.951, 7.646], [-8.104, -0.968, 7.616], [-3.262, 0.052, 8.021], [-9.714, 0.051, 8.153], [-11.396, -2.773, 8.157], [-6.438, -0.082, 8.186], [-8.118, 2.843, 8.447], [0.036, 1.894, 7.526], [-4.816, 2.825, 8.357], [-6.468, 1.824, 8.72], [-3.354, 0.033, 9.934], [-1.087, 2.31, 10.33], [-6.351, -0.463, 10.107], [-9.605, 0.258, 10.174], [-4.202, 2.792, 10.315], [-0.175, 5.566, 10.283], [-8.126, 2.847, 10.588], [-6.777, 1.232, 10.993], [-2.696, 4.204, 11.166], [-9.964, -1.663, 11.285], [-8.729, 0.296, 11.319], [-3.28, 1.196, 11.562], [-4.779, 3.173, 11.532], [-0.968, 0.261, 11.505], [-10.882, 1.193, 11.698], [-7.067, -1.353, 11.757], [-8.572, 2.158, 12.797], [-1.061, 2.159, 12.912], [-4.743, -0.571, 12.917], [-3.328, 3.097, 13.1], [-10.98, -2.538, 13.093], [-6.946, 0.354, 13.285], [-5.508, 2.172, 13.356], [-1.776, 4.931, 13.476], [-9.315, -0.655, 13.472], [-10.801, 1.268, 14.602], [-3.264, 1.278, 14.64], [-7.006, -1.555, 14.657], [-9.272, 3.103, 14.871], [-1.739, 3.113, 14.922], [-5.617, 0.356, 14.834], [-11.473, -1.533, 15.223], [-3.973, 4.116, 15.219], [-7.737, 1.316, 15.248], [-1.627, 4.948, 16.394], [-5.382, 2.141, 16.39], [-9.132, -0.67, 16.398], [-11.302, 0.33, 16.772], [-3.756, 0.334, 16.808], [-7.508, 3.13, 16.83], [-2.306, 2.206, 16.968], [-6.084, -0.593, 16.967], [-9.85, 2.2, 16.958], [-11.408, -1.575, 18.175], [-3.844, 4.045, 18.208], [-7.626, 1.247, 18.216], [-9.984, 0.318, 18.321], [-2.429, 0.316, 18.366], [-6.199, 3.123, 18.365], [-0.755, 4.104, 18.776], [-4.553, 1.326, 18.785], [-8.333, -1.492, 18.766]]}}], "notes_on_the_results": {"notes": ["at electron barriers under 0.37 eV the Fermi level is inside r²SCAN's own conduction band, whose electrons may hold the barrier up", "the search could add or remove atoms at the chemical potentials given, as if from a reservoir, and the interface energy includes what that gained; had the two crystals been their only source, with pure elements left over, the same cells would give 2.48 J/m², or less if those elements reacted in turn"]}, "run_times": ["structure search with the learned potential PET-MAD, 3 runs (131 to 183 atoms): 723 to 1,008 s each on 16 vCPUs (AMD EPYC).", "r²SCAN relaxation in our DFT code, 2 runs (155 to 183 atoms): 287 to 1,017 s each on 16 vCPUs (AMD EPYC, Intel Xeon).", "r²SCAN single point in our DFT code (155 atoms): 1,225 s on 16 vCPUs (Intel Xeon).", "r²SCAN single point in our DFT code (183 atoms): 264 s on 16 vCPUs (AMD EPYC)."]}